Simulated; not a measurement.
{"formula": "CdSe", "space_group": "P6_3/m", "property": "electric field gradients and quadrupole couplings", "method": {"name": "r²SCAN+rVV10", "program": "dft", "known_error": "In our tests on 74 crystals, 83 quadrupole couplings of various elements lay typically 10% from the measured ones, and within 25% four times in five, though small ones can be far off."}, "notes": ["The gradients are for atoms at rest. Vzz is the tensor's principal value of largest size.", "The remaining notes are on the crystal's structure and ground state.", "The gap in r²SCAN+rVV10 is typically 20 to 30% too narrow, by our tests."], "caution": "Some of these results are doubtful; see the notes after them.", "values": {"sites": {"Cd": {"Vzz_1e21_V_per_m2": 5.54, "asymmetry": 0.85, "Vzz_axis": "at right angles to c"}, "Se": {"Vzz_1e21_V_per_m2": -7.47, "asymmetry": 0.73}}}, "structure": {"cell": {"a": 10.439, "c": 4.421}, "sites": [["Cd", "6h", 0.0764, 0.4142, 0.25], ["Se", "6h", 0.0858, 0.6795, 0.25]], "relaxed_in": "r²SCAN+rVV10", "starting_structure": "a calculated one from the Alexandria database"}, "ground_state": {"method": "r²SCAN+rVV10", "program": "dft", "energy_above_hull_meV_per_atom": 130, "magnetic_order": "none"}, "notes_on_the_results": {"notes": ["Where the asymmetry is near 1, Vzz's sign and axis say little.", "The remaining notes are on the crystal's structure and ground state.", "The crystal lies 130 meV per atom above another structure of this formula, a measured one (COD 9016056) in space group P6_3mc."]}, "run_times": {"this_property": ["r²SCAN+rVV10 single point with electric field gradients (12 atoms, 144 k-points): 58 s on 4 vCPUs (Intel Xeon)."]}}